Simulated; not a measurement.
{"formula": "C5H5F5O2Zn", "space_group": "P-1", "property": "band gap", "method": {"name": "HSE06, without phonons or spin–orbit coupling, but for the values that name the coupling", "program": "dft", "known_error": "In our tests on crystals other than halides to which it gave 4 to 6 eV, HSE06 missed 14 measured band gaps by 0.4 eV on average, nearly always too narrow, and 28 edges of absorption by as much, either way."}, "notes": ["HSE06's band edges were sought on its k-mesh, at points where the ground state's bands lie at or near their edges, and where its own levels pointed to a narrower gap. So a place that symmetry doesn't fix is usually taken from those bands, and is only rough.", "Coordinates of k are in the reciprocal axes of the conventional cell."], "caution": "The crystal's structure or ground state is in some doubt; see the notes after the results.", "structure": {"cell": {"a": 9.345, "b": 9.309, "c": 9.716, "alpha": 63.23, "beta": 84.11, "gamma": 84.44}, "sites": [["Zn", "2i", 0.0785, 0.3812, 0.1691], ["Zn", "2i", 0.4128, 0.3198, 0.0947], ["H", "2i", 0.0495, 0.1063, 0.1941], ["H", "2i", 0.0815, 0.0904, 0.3752], ["H", "2i", 0.1765, 0.9701, 0.6291], ["H", "2i", 0.1723, 0.7989, 0.5981], ["H", "2i", 0.2061, 0.7773, 0.7813], ["H", "2i", 0.3285, 0.1287, 0.3706], ["H", "2i", 0.4013, 0.3733, 0.3923], ["H", "2i", 0.502, 0.1999, 0.5129], ["H", "2i", 0.4202, 0.6627, 0.6651], ["H", "2i", 0.4919, 0.9129, 0.6775], ["C", "2i", 0.0205, 0.1606, 0.2733], ["C", "2i", 0.1415, 0.8467, 0.6818], ["C", "2i", 0.1728, 0.2546, 0.6993], ["C", "2i", 0.1925, 0.4205, 0.6932], ["C", "2i", 0.2146, 0.4091, 0.854], ["C", "2i", 0.2837, 0.6335, 0.0888], ["C", "2i", 0.2961, 0.8026, 0.079], ["C", "2i", 0.313, 0.7972, 0.2378], ["C", "2i", 0.4291, 0.1853, 0.3138], ["C", "2i", 0.4804, 0.2787, 0.3925], ["O", "2i", 0.1139, 0.461, 0.9184], ["O", "2i", 0.1697, 0.5689, 0.1557], ["O", "2i", 0.3336, 0.3454, 0.9048], ["O", "2i", 0.3868, 0.5775, 0.0308], ["F", "2i", 0.0743, 0.5166, 0.6334], ["F", "2i", 0.0681, 0.1814, 0.8055], ["F", "2i", 0.137, 0.2746, 0.5619], ["F", "2i", 0.1783, 0.8968, 0.0185], ["F", "2i", 0.1938, 0.7513, 0.33], ["F", "2i", 0.294, 0.1618, 0.7347], ["F", "2i", 0.3074, 0.4834, 0.5954], ["F", "2i", 0.3408, 0.9433, 0.2183], ["F", "2i", 0.4227, 0.6937, 0.304], ["F", "2i", 0.4129, 0.873, 0.9864]], "relaxed_in": "r²SCAN+rVV10", "starting_structure": "a measured one from the Crystallography Open Database"}, "values": {"band_gap_eV": 4.41, "gap_type": "direct", "valence_top_at": "near k = (−0.22, 0.47, 0.24)", "conduction_bottom_at": "near k = (−0.22, 0.47, 0.24)", "least_direct_gap_eV": 4.41, "band_gap_with_spin_orbit_eV": 4.41}, "ground_state": {"method": "r²SCAN+rVV10", "program": "dft", "energy_above_hull_meV_per_atom": 354, "band_gap_eV": 3.38, "magnetic_order": "none"}, "notes_on_the_results": {"notes": ["The valence bands are as high at Γ, to within 0.01 eV.", "The conduction bands are as low at the zone-boundary point k = (0.5, 0.5, 0), to within 0.01 eV.", "Spin–orbit coupling doesn't change the gap in r²SCAN on this structure, and so is taken not to change HSE06's.", "The remaining notes are on the crystal's structure and ground state.", "The crystal's relaxation moved far from the starting structure.", "Its volume ends 10% smaller than in the measured structure from which it began. The calculation leaves out thermal and zero-point expansion."]}, "run_times": {"this_property": ["HSE06 single point with band energies (72 atoms, 8 k-points, bands at 5 k-points): 42 s on 32 vCPUs (Intel Xeon).", "r²SCAN single point, 2 runs (72 atoms): 7 s (18 k-points) and 26 s (60 k-points) on 16 vCPUs (AMD EPYC).", "r²SCAN single point with band energies, 2 runs (72 atoms, 18 k-points): 29 s (bands at 61 k-points) and 43 s (bands at 95 k-points) on 16 vCPUs (AMD EPYC).", "r²SCAN+SOC single point with band energies (72 atoms, 18 k-points, with a search for the band edges over many further k-points): 53 s on 16 vCPUs (AMD EPYC).", "Together these used 65 vCPU-minutes.", "Of these, the runs added for a study of the band edges with spin–orbit coupling (methods run: r²SCAN, r²SCAN+SOC) used 42 vCPU-minutes.", "A calculation may also rest on runs that weren't added for it."]}}